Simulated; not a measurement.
{"formula": "BaZrGe3O9", "space_group": "P-6c2", "property": "surface energy and band edges", "of": {"face": "(1 0 -1 1)", "terminations": ["O, with O at 1.21 Å, GeO2 (out of Ge2O3) at 1.45 Å, Zr at 2.16 Å, Ge at 2.27 Å, O at 2.61 Å, BaO2 (out of BaO3) at 2.95 Å and O at 3.68 Å beneath it as cut", "O (out of BaO3), with GeO (out of Ge2O3) at 1.45 Å, O at 1.89 Å, BaO3 at 2.61 Å, Ge at 3.30 Å, Zr at 3.41 Å and Ge2O3 at 4.10 Å beneath it as cut"]}, "method": {"name": "r²SCAN on a slab", "program": "dft"}, "notes": ["The cut isn't flat, but goes round some atoms.", "The slab's two sides differ, so its energy and stress are their means, and any pair of numbers is in the order of the terminations.", "The slab is bare and stoichiometric. A learned potential (PET-OMat) chose its cut.", "The remaining notes are on the crystal's structure and ground state.", "The gap in r²SCAN is typically 20 to 30% too narrow, by our tests."], "caution": "Some of these results are doubtful; see the notes after them.", "structure": {"cell": {"a": 6.947, "c": 10.492}, "sites": [["Ba", "2a", 0, 0, 0], ["Zr", "2c", "1/3", "2/3", 0], ["Ge", "6k", 0.4386, 0.0428, 0.25], ["O", "6k", 0.4021, 0.2772, 0.25], ["O", "12l", 0.0979, 0.4059, 0.1118]], "relaxed_in": "r²SCAN", "starting_structure": "a calculated one from the Open Quantum Materials Database", "slab": {"atoms": 84, "thickness_A": 15.7, "surface_cell": {"a": 6.95, "b": 12.58, "gamma": 74.0}}}, "values": {"mean_surface_energy_J_per_m2": null, "ionisation_energy_eV": null, "electron_affinity_eV": null}, "ground_state": {"method": "r²SCAN", "program": "dft", "energy_above_hull_meV_per_atom": 12, "magnetic_order": "none"}, "notes_on_the_results": {"notes": ["As cut, the slab has an electric field inside, from a polar cut or from charge that passes between its sides, and it wasn't relaxed. Another termination of this face needn't have one. Such a field tilts a slab's levels, and makes its energy depend on its thickness. So its figures are unreliable, and none is given as a value.", "The cut breaks 6.0 Ba–O (2.81 Å) and 6.0 Zr–O (2.09 Å) bonds per nm², besides 6.0 Ba–O (3.61 Å) contacts, for the two new faces together."], "on_the_method": {"known_error": "None applies, since it gives no value."}}, "run_times": {"this_property": ["The learned potential PET-OMat, first guess at the structure, which DFT may not use (28 atoms): 8 s on 4 vCPUs (Intel Xeon).", "The learned potential PET-OMat, screening and relaxations of candidate slabs, 5 runs: from 3.2 min (at most 128 atoms, 1 face) to 9.9 min (at most 128 atoms, 9 faces) on 16 vCPUs, summing to 30 min.", "r²SCAN single point, 18 runs: from 12 s (56 atoms, 2 k-points, cell with vacuum) to 8.8 min (140 atoms, 32 k-points, cell with vacuum) on 16 vCPUs, summing to 42 min.", "r²SCAN single point, 2 runs (28 atoms): 32 s (24 k-points) and 40 s (30 k-points) on 4 vCPUs (Intel Xeon).", "r²SCAN single point, 4 runs: from 37 s (28 atoms, 28 k-points) to 3.0 min (56 atoms, 15 k-points, cell with vacuum) on 4 vCPUs (Intel Xeon), summing to 6.8 min.", "r²SCAN relaxation in a fixed cell (56 atoms, 6 k-points, cell with vacuum, 18 steps): 9.6 min on 4 vCPUs (AMD EPYC).", "r²SCAN relaxation in a fixed cell, 6 runs (cell with vacuum): from 42 s (56 atoms, 6 k-points, 8 steps) to 3.3 min (84 atoms, 12 k-points, 12 steps) on 16 vCPUs (AMD EPYC), summing to 12 min.", "r²SCAN single point with band energies, 3 runs (cell with vacuum): from 89 s (84 atoms, 6 k-points, bands at 17 k-points) to 5.7 min (84 atoms, 48 k-points, bands at 14 k-points) on 16 vCPUs (AMD EPYC), summing to 11 min.", "r²SCAN single point with band energies (28 atoms, 18 k-points, bands at 1 k-point): 20 s on 4 vCPUs (Intel Xeon).", "HSE06 single point with band energies (28 atoms, 18 k-points, bands at 1 k-point): 28 s on 16 vCPUs (AMD EPYC).", "HSE06 single point (56 atoms, 2 k-points, cell with vacuum): 56 s on 16 vCPUs (AMD EPYC).", "Together these used 27 vCPU-hours.", "These runs were for 6 cuts of its faces together."]}}